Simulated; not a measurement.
{"formula": "C7H14Ag2N4S2", "space_group": "P-1", "property": "spin–orbit splittings at the band edges", "method": {"name": "r²SCAN with spin–orbit coupling", "program": "dft", "known_error": "In our tests on 11 semiconductors with no atom heavier than tellurium, r²SCAN's split-off energies were typically 5% under the measured ones (in Carrier and Wei, arXiv:cond-mat/0403409), while its gaps are usually too narrow, and its spin splittings have had only one test against measurement (Sakano et al., arXiv:1205.3005)."}, "notes": ["The bands, and so the gap, were made self-consistent with spin–orbit coupling, with no atom moved.", "The crystal has an inversion, which with time reversal keeps every level twofold, so no band's spins are split.", "Coordinates of k are in the reciprocal axes of the conventional cell.", "The remaining notes are on the crystal's structure and ground state.", "r²SCAN+rVV10 puts Cu's and Ag's filled d levels too high, so such a compound's gap is typically 0.6 to 1.1 eV too narrow, and can close."], "structure": {"cell": {"a": 5.872, "b": 6.732, "c": 15.628, "alpha": 85.33, "beta": 84.55, "gamma": 79.87}, "sites": [["Ag", "2i", 0.0626, 0.2313, 0.0492], ["Ag", "2i", 0.145, 0.2695, 0.5239], ["C", "2i", 0.2466, 0.763, 0.3269], ["C", "2i", 0.3635, 0.8745, 0.7934], ["C", "2i", 0.3529, 0.6743, 0.576], ["C", "2i", 0.3951, 0.6521, 0.8224], ["C", "2i", 0.4079, 0.7776, 0.0499], ["C", "2i", 0.4168, 0.0648, 0.2528], ["C", "2i", 0.4606, 0.8443, 0.2867], ["N", "2i", 0.1283, 0.875, 0.4008], ["N", "2i", 0.1717, 0.5887, 0.8529], ["N", "2i", 0.3988, 0.2557, 0.9791], ["N", "2i", 0.4816, 0.2688, 0.4583], ["H", "2i", 0.0632, 1.0196, 0.3802], ["H", "2i", 0.0821, 0.5785, 0.8013], ["H", "2i", 0.1205, 0.7692, 0.2791], ["H", "2i", 0.2023, 0.4479, 0.8831], ["H", "2i", 0.2496, 0.8876, 0.4418], ["H", "2i", 0.2225, 0.9097, 0.7502], ["H", "2i", 0.2947, 0.6047, 0.35], ["H", "2i", 0.3088, 0.9644, 0.8495], ["H", "2i", 0.2787, 0.0891, 0.2085], ["H", "2i", 0.3572, 0.1625, 0.3061], ["H", "2i", 0.4095, 0.1761, 0.6656], ["H", "2i", 0.4797, 0.5633, 0.7687], ["H", "2i", 0.4619, 0.2491, 0.7662], ["H", "2i", 0.5079, 0.6202, 0.8753], ["S", "2i", 0.1166, 0.6006, 0.6216], ["S", "2i", 0.1391, 0.8228, 0.0918]], "relaxed_in": "r²SCAN+rVV10", "starting_structure": "a measured one from the Crystallography Open Database"}, "values": {"r²SCAN_gap_without_the_coupling_eV": 3.27, "r²SCAN_gap_with_the_coupling_eV": 3.26, "valence_top_at": "zone-boundary point k = (0.5, 0.5, 0)", "conduction_bottom_at": "Γ", "valence_spin_splitting_meV": 0, "valence_spin_splitting_coefficient_α_eV_Å": 0, "conduction_spin_splitting_meV": 0, "conduction_spin_splitting_coefficient_α_eV_Å": 0}, "ground_state": {"method": "r²SCAN+rVV10", "program": "dft", "energy_above_hull_meV_per_atom": 166, "magnetic_order": "none"}, "notes_on_the_results": {"notes": ["Without the coupling, neither edge is a threefold level that lies clear of the other bands, so no split-off energy is given.", "The remaining notes are on the crystal's structure and ground state.", "Its volume ends 7% smaller than in the measured structure from which it began. The calculation leaves out thermal and zero-point expansion."]}, "run_times": {"this_property": ["r²SCAN single point, 2 runs (58 atoms): 9 s (16 k-points) and 25 s (72 k-points) on 16 vCPUs (AMD EPYC).", "r²SCAN single point with band energies, 2 runs (58 atoms, 16 k-points): 19 s (bands at 44 k-points) and 30 s (bands at 71 k-points) on 16 vCPUs (AMD EPYC).", "r²SCAN+SOC single point with band energies (58 atoms, 16 k-points, with a search for the band edges over many further k-points): 40 s on 16 vCPUs (AMD EPYC).", "Together these used 33 vCPU-minutes."]}}